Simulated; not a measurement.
{"formula": "Li5GaS4", "space_group": "P2_1/m", "property": "electronic permittivity and Born charges", "method": {"name": "HSE06 perturbation theory, with the ions held, on the structure from r²SCAN", "program": "dft", "known_error": "In our tests of HSE06 on 19 crystals without moments, the electronic permittivity was typically 2% from the measured one, and at worst 35% too low."}, "notes": ["The indices and the reflectance, at normal incidence, hold well below the gap and above the vibrations, and the polarisability is by Clausius and Mossotti's relation. A single permittivity is a mean over directions, and the single index and the reflectance follow from the mean electronic permittivity. The principal indices are listed lowest first, and the birefringence is their spread.", "Tensors have x along a and y in the plane of a and b, and a Born tensor is that of the atom at its site's listed position, with a row for each direction of the field. An element's sites are numbered in the structure's order.", "The structure's stability wasn't tested in HSE06.", "The remaining notes are on the crystal's structure and ground state.", "The gap in r²SCAN is typically 20 to 30% too narrow, by our tests."], "caution": "Some of these results are doubtful; see the notes after them.", "values": {"electronic_permittivity": 4.17, "refractive_index": 2.04, "principal_refractive_indices": [2.026, 2.029, 2.069], "birefringence": 0.043, "reflectance_below_the_gap": 0.117, "electronic_polarisability_Å3_per_formula_unit": 20.6, "electronic_permittivity_tensor": [[4.28, 0, 0.01], [0, 4.12, 0], [0.01, 0, 4.11]], "born_charges_e": [{"site": "Li1", "mean": 1.25, "tensor": [[1.47, 0.06, 0.07], [-0.11, 1.24, 0.15], [-0.08, 0.21, 1.04]]}, {"site": "Li2", "mean": 1.34, "tensor": [[1.41, 0, -0.04], [0, 1.27, 0], [0.13, 0, 1.36]]}, {"site": "Li3", "mean": 0.97, "tensor": [[0.89, 0, 0.11], [0, 1.12, 0], [0.08, 0, 0.9]]}, {"site": "Li4", "mean": 0.96, "tensor": [[0.87, -0.11, -0.05], [-0.13, 0.92, 0.08], [-0.03, -0.13, 1.09]]}, {"site": "Ga", "mean": 2.38, "tensor": [[2.36, 0, 0.02], [0, 2.47, 0], [0, 0, 2.3]]}, {"site": "S1", "mean": -1.93, "tensor": [[-2.48, 0, 0.06], [0, -1.67, 0], [0.02, 0, -1.63]]}, {"site": "S2", "mean": -1.93, "tensor": [[-1.78, 0, 0.17], [0, -1.66, 0], [0.15, 0, -2.34]]}, {"site": "S3", "mean": -2.01, "tensor": [[-1.81, -0.15, -0.14], [-0.17, -2.31, -0.41], [-0.12, -0.24, -1.9]]}]}, "structure": {"cell": {"a": 6.246, "b": 7.815, "c": 6.871, "beta": 90.67}, "sites": [["Li", "2a", 0, 0, 0], ["Li", "2e", 0.0085, 0.25, 0.4606], ["Li", "2e", 0.3448, 0.25, 0.8335], ["Li", "4f", 0.3549, 0.5134, 0.3337], ["Ga", "2e", 0.6287, 0.25, 0.1718], ["S", "2e", 0.2613, 0.25, 0.1733], ["S", "2e", 0.7527, 0.25, 0.8632], ["S", "4f", 0.2432, 0.5137, 0.669]], "relaxed_in": "r²SCAN", "starting_structure": "a calculated one from the Open Quantum Materials Database"}, "ground_state": {"method": "r²SCAN", "program": "dft", "energy_above_hull_meV_per_atom": 15, "magnetic_order": "none"}, "notes_on_the_results": {"notes": ["Those differ slightly, which adds to the error of any difference between the runs, and can by itself fail a check.", "The field's k-mesh was a little too coarse. So HSE06's response is corrected by two thirds of the change that r²SCAN shows from that mesh to a converged one, since HSE06's electronic permittivity changed by about that share in our tests. Uncorrected, the mean electronic permittivity is 4.07."]}, "run_times": {"this_property": ["HSE06 single point (20 atoms, 8 k-points): 12 s on 16 vCPUs (AMD EPYC).", "HSE06 DFPT permittivity and Born charges with their ground state (20 atoms, 8 k-points): 9.1 min on 16 vCPUs (AMD EPYC).", "r²SCAN DFPT permittivity and Born charges with their ground state (20 atoms, 8 k-points): 28 s on 16 vCPUs (AMD EPYC).", "r²SCAN DFPT permittivity and Born charges with their ground state (20 atoms, 36 k-points, further k-points of its own for the field's response): 56 s on 16 vCPUs (Intel Xeon).", "Together these used 2.9 vCPU-hours."]}}